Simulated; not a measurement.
{"formula": "La2BiO5", "space_group": "P2_1/c", "property": "phonon spectrum", "method": {"name": "harmonic phonons by finite displacements in r²SCAN", "program": "Our DFT code for the forces and phonopy 4.13 for the dynamical matrices, with our own scripts for the force constants, their interpolation and the sums", "known_error": "In our tests of r²SCAN, 11 of 136 crystals with a measured structure had an imaginary mode, and in 7 crystals whose lowest mode was at 20i to 73i cm⁻¹, VASP's lay within 9 cm⁻¹ of it. Those tests had phonopy's usual interpolation, and not this one, which hasn't been tested against measurement. It's least sure for the softest sound waves, which it can make too stiff or too soft, above all in layers, chains or molecules."}, "notes": ["The force constants are from frozen waves at 8 distinct wavevectors, on a superlattice that is at least 14 Å across.", "The electrons are smeared by 0.15 eV, which weakens any anomaly that comes from the Fermi surface.", "The zone's boundary is listed only where a wave doubles the cell.", "In a metal an imaginary mode can depend on the functional: in our test on a compound without moments, one of about 70i cm⁻¹ in r²SCAN was a real 75 in PBEsol.", "The k-points can move a metal's low modes far: in our tests a denser mesh raised one by half in one metal, and made a large imaginary one real in another.", "A negative frequency is an imaginary one.", "Wavevectors q are in the reciprocal axes of the conventional cell.", "The vibrations are calculated without spin–orbit coupling, which can shift them with such heavy atoms."], "caution": "Some of these results are doubtful; see the notes after them.", "values": {"has_imaginary_modes": true, "most_imaginary_frequency_cm-1": -350, "most_imaginary_at": "q = (1/2, 0, 0)", "highest_frequency_cm-1": 598, "optical_frequencies_at_gamma_cm-1": [-348, -272, 54, 54, 64, 66, 75, 79, 86, 86, 89, 90, 93, 95, 103, 107, 108, 111, 112, 113, 121, 121, 124, 127, 128, 133, 138, 141, 151, 154, 155, 164, 168, 169, 172, 181, 185, 189, 196, 213, 214, 220, 226, 230, 231, 236, 239, 245, 256, 263, 267, 269, 275, 276, 286, 287, 291, 291, 300, 302, 302, 303, 310, 319, 324, 329, 330, 330, 333, 342, 343, 356, 366, 369, 370, 371, 402, 420, 422, 423, 428, 456, 472, 473, 481, 491, 511, 513, 516, 516, 528, 532, 596], "frequencies_at_zone_boundary_cm-1": {"q = (1/2, 0, 0)": [-350, -271, 23, 39, 48, 49, 52, 57, 73, 77, 80, 82, 83, 85, 89, 89, 98, 99, 104, 106, 108, 114, 115, 115, 118, 123, 126, 128, 131, 139, 140, 149, 157, 157, 165, 166, 167, 173, 177, 178, 192, 205, 208, 217, 218, 222, 225, 239, 240, 242, 243, 252, 259, 269, 271, 273, 276, 285, 289, 296, 297, 300, 300, 304, 306, 314, 314, 323, 333, 333, 334, 341, 345, 348, 360, 366, 368, 375, 375, 388, 418, 427, 427, 432, 457, 472, 472, 481, 496, 497, 510, 515, 523, 531, 531, 598], "q = (1/2, 1/2, 0)": [-240, -240, 44, 44, 52, 52, 66, 66, 73, 73, 76, 76, 90, 90, 99, 99, 100, 100, 106, 106, 113, 113, 119, 119, 129, 129, 136, 136, 142, 142, 147, 147, 152, 152, 156, 156, 166, 166, 178, 178, 185, 185, 206, 206, 217, 217, 229, 229, 246, 246, 249, 249, 253, 253, 262, 262, 266, 266, 287, 287, 290, 290, 305, 305, 313, 313, 314, 314, 335, 335, 344, 344, 356, 356, 360, 360, 376, 376, 394, 394, 416, 416, 433, 433, 456, 456, 485, 485, 499, 499, 505, 505, 521, 521, 571, 571], "q = (0, 1/2, 0)": [-231, -231, 38, 38, 47, 47, 58, 58, 76, 76, 85, 85, 90, 90, 99, 99, 100, 100, 104, 104, 114, 114, 120, 120, 124, 124, 132, 132, 141, 141, 148, 148, 151, 151, 157, 157, 165, 165, 176, 176, 189, 189, 206, 206, 218, 218, 231, 231, 237, 237, 253, 253, 261, 261, 269, 269, 272, 272, 288, 288, 290, 290, 300, 300, 307, 307, 314, 314, 331, 331, 344, 344, 354, 354, 355, 355, 380, 380, 395, 395, 420, 420, 429, 429, 455, 455, 485, 485, 500, 500, 505, 505, 522, 522, 569, 569], "q = (0, 0, 1/2)": [-128, -128, 27, 27, 54, 54, 64, 64, 72, 72, 86, 86, 88, 88, 97, 97, 100, 100, 112, 112, 118, 118, 121, 121, 122, 122, 125, 125, 140, 140, 143, 143, 156, 156, 160, 160, 166, 166, 188, 188, 202, 202, 205, 205, 212, 212, 224, 224, 246, 246, 252, 252, 263, 263, 269, 269, 280, 280, 286, 286, 294, 294, 302, 302, 307, 307, 319, 319, 336, 336, 342, 342, 359, 359, 367, 367, 378, 378, 398, 398, 422, 422, 427, 427, 447, 447, 472, 472, 501, 501, 513, 513, 521, 521, 564, 564], "q = (1/2, 0, 1/2)": [-122, -122, 27, 27, 51, 51, 66, 66, 69, 69, 85, 85, 91, 91, 97, 97, 99, 99, 106, 106, 108, 108, 114, 114, 120, 120, 127, 127, 133, 133, 143, 143, 155, 155, 165, 165, 177, 177, 186, 186, 191, 191, 206, 206, 216, 216, 231, 231, 244, 244, 254, 254, 261, 261, 273, 273, 284, 284, 287, 287, 296, 296, 303, 303, 307, 307, 318, 318, 325, 325, 350, 350, 356, 356, 366, 366, 371, 371, 405, 405, 418, 418, 438, 438, 442, 442, 472, 472, 500, 500, 511, 511, 522, 522, 564, 564], "q = (1/2, 1/2, 1/2)": [-120, -120, 31, 31, 61, 61, 67, 67, 73, 73, 85, 85, 88, 88, 92, 92, 104, 104, 114, 114, 114, 114, 120, 120, 129, 129, 130, 130, 147, 147, 150, 150, 159, 159, 165, 165, 179, 179, 179, 179, 189, 189, 196, 196, 208, 208, 236, 236, 251, 251, 258, 258, 263, 263, 269, 269, 280, 280, 289, 289, 295, 295, 302, 302, 308, 308, 316, 316, 326, 326, 339, 339, 354, 354, 362, 362, 386, 386, 392, 392, 429, 429, 437, 437, 449, 449, 468, 468, 502, 502, 510, 510, 525, 525, 559, 559], "q = (0, 1/2, 1/2)": [-119, -119, -39, -39, 72, 72, 75, 75, 77, 77, 80, 80, 91, 91, 101, 101, 105, 105, 111, 111, 113, 113, 117, 117, 126, 126, 132, 132, 140, 140, 148, 148, 155, 155, 171, 171, 179, 179, 184, 184, 192, 192, 195, 195, 215, 215, 235, 235, 246, 246, 261, 261, 262, 262, 268, 268, 278, 278, 284, 284, 295, 295, 297, 297, 308, 308, 319, 319, 341, 341, 348, 348, 349, 349, 353, 353, 385, 385, 389, 389, 430, 430, 435, 435, 450, 450, 466, 466, 504, 504, 510, 510, 525, 525, 558, 558]}, "dispersion_cm-1": {"(ζ, 0, 0)": {"ζ = 0": [-348, -272, 0, 0, 0, 54, 54, 64, 66, 75, 79, 86, 86, 89, 90, 93, 95, 103, "…", 515, 516, 528, 532, 596], "ζ = 1/4*": [-349, -272, 16, 25, 30, 50, 57, 65, 69, 77, 81, 81, 83, 83, 94, 95, "…", 516, 520, 530, 532, 597], "ζ = 1/2": [-350, -271, 23, 39, 48, 49, 52, 57, 73, 77, 80, 82, 83, 85, 89, "…", 515, 523, 531, 531, 598]}, "(0, ζ, 0)": {"ζ = 0": [-348, -272, 0, 0, 0, 54, 54, 64, 66, 75, 79, 86, 86, 89, 90, 93, 95, 103, "…", 515, 516, 528, 532, 596], "ζ = 1/4*": [-301, -240, 17, 33, 48, 50, 55, 65, 68, 73, 75, 84, 86, 90, 93, "…", 514, 518, 522, 551, 586], "ζ = 1/2": [-231, -231, 38, 38, 47, 47, 58, 58, 76, 76, 85, 85, 90, 90, 99, 99, 100, 100, 104, 104, 114, 114, 120, 120, 124, 124, 132, 132, 141, 141, "…", 485, 485, 500, 500, 505, 505, 522, 522, 569, 569]}, "(0, 0, ζ)": {"ζ = 0": [-348, -272, 0, 0, 0, 54, 54, 64, 66, 75, 79, 86, 86, 89, 90, 93, 95, 103, "…", 515, 516, 528, 532, 596], "ζ = 1/4*": [-255, -202, -27, 29, 38, 56, 61, 63, 71, 75, 83, 86, 87, 88, 91, "…", 514, 517, 527, 544, 584], "ζ = 1/2": [-128, -128, 27, 27, 54, 54, 64, 64, 72, 72, 86, 86, 88, 88, 97, 97, 100, 100, 112, 112, 118, 118, 121, 121, 122, 122, 125, 125, 140, 140, "…", 472, 472, 501, 501, 513, 513, 521, 521, 564, 564]}}, "density_of_states": {"bin_width_cm-1": 40, "percent_of_modes": [1, 7, 14, 11, 8, 7, 9, 11, 7, 5, 5, 4, 5, 2, 1], "percent_imaginary": 2.6}, "mean_frequency_cm-1": null, "zero_point_energy_meV_per_atom": null, "vibrational_entropy_J_per_K_mol_atoms": null, "isochoric_heat_capacity_J_per_K_mol_atoms": null}, "structure": {"cell": {"a": 9.864, "b": 7.71, "c": 7.077, "beta": 106.83}, "sites": [["La", "4e", 0.0169, 0.1279, 0.24], ["La", "4e", 0.3573, 0.1294, 0.051], ["Bi", "4e", 0.3197, 0.6078, 0.0621], ["O", "4e", 0.0993, 0.626, 0.984], ["O", "4e", 0.1082, 0.1159, 0.9406], ["O", "4e", 0.2825, 0.1, 0.3512], ["O", "4e", 0.3287, 0.6787, 0.3731], ["O", "4e", 0.4472, 0.1052, 0.7547]], "relaxed_in": "r²SCAN", "starting_structure": "a calculated one from the Alexandria database"}, "ground_state": {"method": "r²SCAN", "program": "our DFT code", "energy_above_hull_meV_per_atom": 82, "magnetic_order": "none"}, "notes_on_the_results": {"notes": ["For the interpolation, each force constant is shared among its pair's periodic images, with weights that fall as the seventh power of their distance, and the shares are then adjusted to meet Born and Huang's conditions of rotational invariance and zero stress. That leaves the modes at the superlattice's own wavevectors as they were calculated.", "The imaginary modes weren't calculated again with more k-points, although too few can make one where the bands are steep.", "There are imaginary modes at 8 of the 8 wavevectors that were calculated. The lowest calculated mode is 350i cm⁻¹ at q = (1/2, 0, 0). It has 96% of its kinetic energy on O. O moves furthest. So the crystal, as calculated, would distort at 0 K.", "The sums over the modes don't count as values, since they need every mode to be real. With every imaginary mode, which is 2.6% of all, taken as a real one of the same size, the sums over the zone give a mean frequency of 251 cm⁻¹, a zero-point energy of 46.6 meV per atom, and at 298 K an entropy of 26.9 and a heat capacity of 21.6 J/(K·mol of atoms).", "It's calculated as a metal, without LO–TO splitting, so if the real crystal has a gap, the top of each band of modes may be too low.", "The dispersion's lines are in the reciprocal axes of the conventional cell, and run from Γ up to the wave that doubles the primitive cell. A point with * is interpolated, which is least sure for the lowest branches, and can make a real mode imaginary, or an imaginary one real. Only the lowest and the highest modes are listed, and … stands for the rest.", "The remaining notes are on the crystal's structure and ground state.", "The ground state's bands, in r²SCAN, touch or overlap only slightly, and that functional can close a real gap."]}, "run_times": {"this_property": ["Our DFT code, r²SCAN single point, 217 runs: from 20 s (32 atoms, 96 k-points) to 6.6 min (64 atoms, 48 k-points) on 16 vCPUs, summing to 10 h.", "phonopy, phonon spectrum and thermal properties from given force constants (32 atoms): 3 s on 4 vCPUs (Intel Xeon).", "phonopy, phonon spectrum and thermal properties from given force constants (32 atoms): 15 s on 1 vCPU (Intel Xeon).", "phonopy, phonon density of states from given force constants (32 atoms): 3 s on 1 vCPU (Intel Xeon).", "phonopy, phonon dispersion from given force constants (32 atoms): 1 s on 1 vCPU (Intel Xeon).", "Together these used 162 vCPU-hours."]}}